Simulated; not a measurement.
{"formula": "BaYCr2O8", "space_group": "C2", "property": "relaxed structure and formation energy", "method": {"name": "r²SCAN+U (U = 1 eV on Cr)", "program": "dft", "known_error": "On oxides and halides with a U in our tests, it missed measured formation enthalpies by 0.03 eV per atom and volumes by 1% on average. Its competing phases and elements may have used any of our builds. Put on one zero, their energies agreed within 0.13 meV per atom in nine of ten, but about one magnetic run in fifty ended in another state."}, "notes": ["A learned potential took the relaxation's first steps, and DFT finished it. No distortion of lower symmetry was looked for, except any that an order of spins or orbitals brings, so the crystal may be unstable against one.", "The hull is built from a list of measured and predicted phases of these elements, in the same method. Most of those were relaxed by a learned potential and then loosely by DFT, which in a few left the potential's cell as it was.", "The energies of the metals with a U, and of O₂, F₂ and Cl₂, each have a shift that is fitted to measured formation enthalpies.", "A label such as Ba1 counts that element's sites, in the structure's order.", "The formation energy is relative to bcc Ba, hcp Y (ferromagnetic in r²SCAN, unlike the real metal; the moments lower that metal by about 40 meV per Y atom), Cr's fitted energy and O₂'s fitted energy.", "Our list of phases has no other structure of this formula, so none was compared.", "r²SCAN+U can choose the wrong magnetic order, or give one to a crystal that really has none.", "With a U, an order of the d orbitals can distort a crystal far more than it really does."], "caution": "Some of these results are doubtful; see the notes after them.", "structure": {"cell": {"a": 17.821, "b": 5.641, "c": 9.704, "beta": 122.15}, "sites": [["Ba", "2a", 0, 0, 0], ["Ba", "2b", 0, 0.3811, 0.5], ["Y", "4c", 0.246, 0.4454, 0.759], ["Cr", "4c", 0.1119, 0.9321, 0.7808], ["Cr", "4c", 0.1199, 0.466, 0.2851], ["O", "4c", 0.0053, 0.9893, 0.683], ["O", "4c", 0.0135, 0.4417, 0.1754], ["O", "4c", 0.1381, 0.6681, 0.7337], ["O", "4c", 0.1479, 0.7263, 0.2475], ["O", "4c", 0.1504, 0.94, 0.9844], ["O", "4c", 0.1532, 0.4491, 0.479], ["O", "4c", 0.1578, 0.1573, 0.7312], ["O", "4c", 0.1627, 0.2467, 0.2358]], "relaxed_in": "r²SCAN+U (U = 1 eV on Cr)", "before_relaxation": {"source": "a calculated one from the Alexandria database", "space_group": "P-3m1", "cell": {"a": 5.704, "c": 7.655}, "sites": [["Ba", "1a", 0, 0, 0], ["Y", "1b", 0, 0, 0.5], ["Cr", "2d", "1/3", "2/3", 0.2323], ["O", "2d", "1/3", "2/3", 0.0161], ["O", "6i", 0.17, 0.83, 0.3035]]}}, "values": {"formation_energy_eV_per_atom": -2.564, "energy_above_hull_meV_per_atom": 86, "band_gap_eV": 0.26, "gap_is_direct": false, "least_direct_gap_eV": 0.31, "density_g_per_cm3": 3.69, "volume_Å3_per_atom": 17.21, "magnetic_order": "ferromagnetic", "kind_of_order_is_decided_in_this_method": true, "net_moment_μB_per_formula_unit": 1.0, "dimensions_of_bonding": 3, "is_polar": true, "nearest_neighbours_Å": {"Cr–O": 1.61, "Y–O": 2.17, "Ba–O": 2.78}, "neighbours": {"Ba1": "12 O (10 at 2.78 to 3.13 and 2 at 3.53 Å)", "Ba2": "10 O (8 at 2.80 to 2.87 and 2 at 3.30 Å) [2 more O at 3.84 Å]", "Y": "6 O at 2.17 to 2.33 Å [YO₆ octahedron, angles 79 to 107°]", "Cr1": "4 O (1 at 1.64, 1 at 1.69 and 2 at 1.71 Å) [CrO₄ tetrahedron, angles 106 to 115°]", "Cr2": "4 O (1 at 1.61 and 3 at 1.65 Å) [CrO₄ tetrahedron]", "O1": "1 Cr at 1.64 Å and 2 Ba at 2.81 and 3.13 Å", "O2": "1 Cr at 1.61 Å and 3 Ba (1 at 2.95, 1 at 3.30 and 1 at 3.53 Å)", "O3, O4, O5, O6, O7 and O8": "1 Cr at 1.65 to 1.71 Å, 1 Y at 2.17 to 2.33 Å and 1 Ba at 2.78 to 2.92 Å"}, "shortest_distances_of_other_pairs_Å": {"Ba–Cr": 3.47, "Y–Cr": 3.72, "Ba–Y": 3.73}, "lowest_mixture_of_other_formulas": [{"formula": "BaCrO4", "space_group": "Pnma", "share_of_atoms": 0.5, "formation_energy_eV_per_atom": -2.51, "structure_is_from": "the Materials Project"}, {"formula": "YCrO4", "space_group": "I4_1/amd", "share_of_atoms": 0.5, "formation_energy_eV_per_atom": -2.792, "structure_is_from": "the Materials Project"}], "energy_above_that_mixture_meV_per_atom": 86}, "notes_on_the_results": {"notes": ["The crystal's relaxation began in space group P-3m1 with 12 atoms in the primitive cell, and didn't keep that symmetry.", "Through its 12 O, Ba1 shares faces with 2 Y, edges with 4 Ba and 6 Cr, and corners with 2 Ba. Through its 10 O, Ba2 shares faces with 2 Y, edges with 2 Ba and 4 Cr, and corners with 2 Ba and 2 Cr. Through its 6 O, Y shares faces with 2 Ba, and corners with 6 Cr. Through its 4 O, Cr1 shares edges with 2 Ba, and corners with 1 Ba and 3 Y. Through its 4 O, Cr2 shares edges with 3 Ba, and corners with 3 Y.", "Occupations of the d shells' natural orbitals, out of 1 for each spin, with U = 1 eV on Cr: Cr2, majority 0.45 × 2, 0.44 × 3 and minority 0.44 × 2, 0.43, 0.42, 0.41; Cr1, majority 0.93, 0.44, 0.43, 0.41, 0.38 and minority 0.39, 0.37, 0.36, 0.34, 0.26.", "The electrons with a U may settle in several states, and this is the lowest that a search found in this cell. The orbitals with a U have less symmetry than the starting structure, and the atoms were free to follow.", "The band gap is indirect, from the zone-boundary point k = (0.5, 0.5, 0) to a point near k = (0.67, 0, −0.25). Both edges of the gap belong to the majority spin. The least direct gap within one spin lies at the zone-boundary point k = (1, 0, −0.5). Here k is in the reciprocal axes of the conventional cell.", "In our tests on oxides of tetravalent or pentavalent Cr, so narrow a gap in r²SCAN with a U was typically a quarter of HSE06's. So it may be several times too narrow, though the only one that we could set against measurement was too wide."]}, "run_times": {"relaxation_and_ground_state": ["The learned potential PET-OMat, first guess at the structure, which DFT may not use (12 atoms): 7 s on 4 vCPUs (Intel Xeon).", "r²SCAN+U single point, 9 runs (12 atoms): from 19 s (144 k-points, light settings) to 89 s (48 k-points, spin-polarised) on 4 vCPUs, summing to 6.4 min.", "r²SCAN+U single point, 25 runs (spin-polarised): from 15 s (12 atoms, 160 k-points, light settings) to 2.9 min (48 atoms, 144 k-points) on 16 vCPUs, summing to 17 min.", "r²SCAN+U search for the lowest filling of the orbitals, 4 runs (spin-polarised, light settings): from 73 s (48 atoms, 5 k-points) to 9.1 min (12 atoms, 18 k-points) on 4 vCPUs, summing to 15 min.", "r²SCAN+U search for the lowest filling of the orbitals (48 atoms, 5 k-points, spin-polarised, light settings): 2.4 min on 16 vCPUs (Intel Xeon).", "r²SCAN+U relaxation, 5 runs (spin-polarised): from 39 s (12 atoms, 180 k-points, 5 steps) to 8.1 min (48 atoms, 54 k-points, 22 steps) on 16 vCPUs (AMD EPYC), summing to 12 min.", "r²SCAN+U single point, 6 runs (spin-polarised): from 57 s (48 atoms, 12 k-points, light settings) to 7.1 min (48 atoms, 144 k-points) on 16 vCPUs (Intel Xeon), summing to 21 min.", "r²SCAN+U relaxation, 2 runs (48 atoms, 25 k-points, spin-polarised): 2.4 min (7 steps) and 3.1 min (6 steps) on 16 vCPUs (Intel Xeon).", "r²SCAN+U single point with band energies, 3 runs (24 atoms, 108 k-points, spin-polarised): from 37 s (bands at 10 k-points) to 1.9 min (bands at 107 k-points) on 16 vCPUs (Intel Xeon), summing to 3.6 min.", "Together these used 18 vCPU-hours."]}}